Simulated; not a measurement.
{"formula": "CdZn7Se8", "space_group": "F-43m", "property": "point defect", "of": {"defect": "interstitial H"}, "method": {"name": "HSE06 supercell at one k-point, with the atoms held where r²SCAN left them after a search in PBEsol, and corrected for its size", "program": "VASP 6.6.1, with our DFT code for the band gap and the permittivities, and pydefect 0.10.1 for the correction", "known_error": "Hydrogen's levels were 0.09 eV from measured ones on average in eight semiconductors."}, "notes": ["Charges from +1 to −1 were calculated, in a supercell of 64 atoms whose images lie 11.5 Å apart. There, at one mean-value k-point, away from Γ, VASP relaxed twelve defect structures with PBEsol, and then, with r²SCAN, the best at each charge that the defect held. A relaxation stops, often at its first step in the second functional, once it is predicted to gain under 4 meV more in the first or 8 meV in the second, and that gain is counted. One that runs out of steps may have up to 50 meV left. The size correction (after Kumagai and Oba) uses a static permittivity of 9.6.", "Only its likeliest places were calculated, so a lower one may have been missed. Only the nearest neighbours are listed, so longer bonds may be left out.", "The remaining notes are on the crystal's structure and ground state.", "The gap in r²SCAN is typically 20 to 30% too narrow, by our tests."], "structure": {"cell": {"a": 11.452}, "sites": [["Cd", "4a", 0, 0, 0], ["Zn", "4b", 0.5, 0.5, 0.5], ["Zn", "24g", 0.0007, 0.25, 0.25], ["Se", "16e", 0.3749, 0.3749, 0.3749], ["Se", "16e", 0.8692, 0.8692, 0.8692]], "relaxed_in": "r²SCAN", "starting_structure": "an ordered model of a disordered alloy, made by putting other elements into a structure from the Materials Project or the Crystallography Open Database and relaxing it with the learned potential PET-OMat"}, "values": {"host_band_gap_eV": 2.21, "stable_charges": [1, -1], "transition_levels": [{"charges": "+1/-1", "above_valence_band_eV": 1.66, "below_conduction_band_eV": 0.56}]}, "ground_state": {"method": "r²SCAN", "program": "our DFT code", "energy_above_hull_meV_per_atom": 12, "magnetic_order": "none"}, "notes_on_the_results": {"notes": ["VASP then ran HSE06 on four of the defect's structures and on the perfect cell, with the atoms held. Those are the states that were stable in r²SCAN or might become so, and the hybrid hasn't tested any other charge. The valence-band top is the perfect cell's highest level, moved by r²SCAN's step from its k-point to the true top, and the gap of 2.2 eV is HSE06's by our DFT code.", "As the Fermi level rises through the gap, the defect's charge goes from +1 to −1. (+1/−1) lies 1.66 eV above the valence-band top and 0.56 eV below the conduction-band bottom. It takes more than one electron at once (negative U), and there the charge 0 lies 0.54 eV higher by a hydrogen-like estimate.", "Counting from the valence-band top, the study from r²SCAN's energies, in the same gap, has (+1/−1) at 1.54 eV.", "At a charge of +1, it has 1 Se at 1.50 Å, and one Zn atom has moved 0.7 Å away from it. At a charge of −1, it has 2 Zn at 1.73 Å."]}, "run_times": {"this_property": ["Our DFT code, r²SCAN single point (16 atoms, 3×3×3 k-mesh): 6 s on 4 vCPUs (AMD EPYC).", "Our DFT code, HSE06 single point (16 atoms, 3×3×3 k-mesh): 28 s on 16 vCPUs (AMD EPYC).", "Our DFT code, r²SCAN single point with band energies (16 atoms, 4×4×4 k-mesh, bands at 4 k-points): 8 s on 4 vCPUs (AMD EPYC).", "Our DFT code, r²SCAN DFPT Γ-point phonons, permittivity and Born charges with their ground state (16 atoms, 4×4×4 k-mesh, 4×4×4 k-mesh for the density and further k-points of its own for the field's response): 78 s on 16 vCPUs (AMD EPYC).", "pydefect, finite-size charge corrections, 17 runs: 2 to 4 s each on 4 vCPUs (AMD EPYC), summing to 52 s.", "Its runs, timed or not, include those on the perfect crystal, and the semilocal search for the defect's structures."]}}